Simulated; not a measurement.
{"material": "P6₃/mmc Pt₂Si₃(0001) on Pnma Ni₃B(010)", "family": "joints between two conductors", "design": {"substrate": "Ni3B", "film": "Pt2Si3", "fit": 1}, "method": "One abrupt interface between two stoichiometric slabs in vacuum, at 0 K, with the film strained to the substrate. Indices are on the axes of each space group's standard setting. Each crystal was relaxed beforehand in r²SCAN+rVV10 in VASP. The learned potential PET-MAD ranked its faces and endings, and with D3 chose the arrangement, and but for magnetic metals and some other magnets set the film's thinning and inner displacements and each slab's far face, which DFT holds as they are. r²SCAN+rVV10 in our DFT code (PAW, 480 eV, dipole correction) relaxed up to 6 Å on each side of the interface, and the same atoms of each slab alone, for up to three pairs of endings. The values are those of the pair with the highest work of separation less the cost of its two cuts, which is the potential's less what the bare slabs gain in DFT.", "check_against_measurements": {"summary": "The works were compared with published values for 30 pairs. The 6 pairs of solid elements, whose values rest on estimated surface energies, were 0.27 J/m² off (root mean square), but the 24 of a metal on a carbide, nitride or boride, mostly measured as liquid drops and then raised by 28% (the median by which the solid metals' calculated surface energies exceed their liquids' measured surface tensions), were 1.3 J/m² too high on average, and their differences hardly beat predicting none (1.15 against 1.26 J/m²). The work functions of 41 faces, nearly all of elements, were 0.31 eV off, and 0.11 eV too low on average. Works between other compounds, and the distance, are unchecked. About a fifth of the library was added after this comparison: most of its magnets, ordered alloys and semimetals, every crystal of over 24 atoms, and those with Pr, Nd or a noble gas.", "properties": {"work of separation": {"bar": "missed, with an error in a change of 1.18 J/m², against a bar of 0.45 and 1.44 for predicting no change", "least_change_taken_as_resolved": "1.45 J/m²"}, "contact potential": {"bar": "missed, with an error in a change of 0.41 eV, against a bar of 0.30 and 0.82 for predicting no change", "least_change_taken_as_resolved": "0.45 eV"}}}, "warnings": ["Nothing tests how far the two crystals would react in time, or whether this interface could be grown. Other faces, endings or oxygen contents can give very different values."], "caution": "Some of these results are doubtful; see the notes after them.", "substrate": {"formula": "Ni3B", "space_group": "Pnma", "lattice_lengths_A": [5.139, 6.54, 4.328], "face": "(010)", "cells_in_the_ending": 1, "outer_planes_before_relaxing": "Ni₂, Ni₂ at 0.8 Å, Ni₂B₂ at 2.0 Å", "on_the_relaxed_bare_face": "each element's outermost atom lies at a depth of 0.0 Å for Ni and 1.8 Å for B", "bare_work_function_eV": 4.92}, "film": {"formula": "Pt2Si3", "space_group": "P6_3/mmc", "lattice_lengths_A": [3.903, 3.903, 12.003], "face": "(0001)", "cells_in_the_ending": 1, "outer_planes_before_relaxing": "Si, Pt at 0.9 Å, Si at 2.2 Å", "on_the_relaxed_bare_face": "each element's outermost atom lies at a depth of 0.0 Å for Si and 0.7 Å for Pt", "note": "The lattice lengths are the unstrained crystal's, and the bare levels the strained film's.", "bare_work_function_eV": 4.11}, "fit": "7 cells of Pt₂Si₃(0001) on 4 of Ni₃B(010), with [1-540] along [102], in 89.0 Å² and 198 atoms; the film is strained by −0.4% and −3.2% in the plane and +1.5% along its normal", "values": {"work_of_separation_J_per_m2": 4.82, "shortest_distance_across_A": 2.17, "contact_potential_eV": -0.81}, "standard_errors": {"work_of_separation_J_per_m2": 0.04, "contact_potential_eV": 0.05}, "definitions": {"work_of_separation_J_per_m2": "The energy to part the interface into two relaxed slabs, with the film still strained.", "shortest_distance_across_A": "The shortest distance between an atom of the substrate and one of the film.", "contact_potential_eV": "The film's work function less the substrate's, on the bare faces that join.", "standard_errors": "Rough allowances for tied endings, a field in a slab, charge in r²SCAN's bands or a semimetal's gap on the k-mesh. They aren't statistical, and leave out the method's own error."}, "search": ["the learned potential PET-MAD, with D3's dispersion, relaxed 126 placings of 9 pairs of endings, and has a work of separation of 4.89 J/m² for this one", "Ni₃B ends, before relaxing and in one cell of its face, in Ni₂, Ni₂ at 0.8 Å, Ni₂B₂ at 2.0 Å", "Pt₂Si₃ ends, before relaxing and in one cell of its face, in Si, Pt at 0.9 Å, Si at 2.2 Å"], "other_endings": ["in the same DFT with Ni₃B ending in Ni₂, Ni₂B₂ at 1.2 Å, Ni₂ at 2.5 Å, which ranks 0.20 J/m² behind: contact potential −0.26 eV and work of separation 4.44 J/m², with a bare work function of 4.37 eV for Ni₃B and Si–Ni nearest across (its joined cell's furthest atom, of Si, moved 1.38 Å; less sure, for a rearranged joined cell)", "in the same DFT with Pt₂Si₃ ending in Si, Pt at 1.4 Å, Si at 2.2 Å, which ranks 0.27 J/m² behind: contact potential −0.91 eV and work of separation 4.75 J/m², with a bare work function of 4.01 eV for Pt₂Si₃ and Si–Ni nearest across (its joined cell's furthest atom, of Si, moved 0.91 Å)", "another pair of endings ties with the first, in this ranking or in the potential's alone, so its values could have come first"], "bonding": "shortest distance across 2.17 Å (Si–Ni, the film's atom first); contacts within 1.17 times their covalent radii and 0.7 Å of both atoms' shortest: Si–Ni 36.0 per nm² at 2.17–2.61 Å, Pt–Ni 15.7 per nm² at 2.51–2.94 Å", "structure": {"cell_A": [[8.655, 5.139, 0.0], [-8.655, 5.139, 0.0], [0.0, 0.0, 38.4]], "symbols": "Ni Ni B B Ni Ni Ni Ni Ni Ni B B Ni Ni Ni Ni Ni Ni B B Ni Ni Ni Ni Ni Ni B B Ni Ni Ni Ni Ni Ni B B Ni Ni Ni Ni Ni Ni B B Ni Ni Ni Ni Ni Ni B B Ni Ni Ni Ni Ni Ni B B Ni Ni Ni Ni Ni Ni B B Ni Ni Ni Ni Ni Ni B B Ni Ni Ni Ni Ni Ni B B Ni Ni Ni Ni Ni Ni B B Ni Ni Ni Ni Ni Ni B B Ni Ni Ni Ni Ni Ni B B Ni Ni Ni Ni Ni Ni B B Ni Ni Ni Ni Ni Ni B B Ni Ni Ni Ni Si Pt Si Pt Si Si Pt Si Pt Si Si Pt Si Pt Si Si Pt Si Pt Si Si Pt Si Pt Si Si Pt Si Pt Si Si Pt Si Pt Si Si Pt Si Pt Si Si Pt Si Pt Si Si Pt Si Pt Si Si Pt Si Pt Si Si Pt Si Pt Si Si Pt Si Pt Si Si Pt Si Pt Si", "substrate_atoms": 128, "positions_from_the_learned_potential_A": [[8.09, 4.98, 7.39], [-1.61, 7.55, 7.39], [4.49, 3.19, 7.54], [-2.33, 5.76, 7.54], [-3.69, 6.75, 8.49], [5.84, 4.18, 8.49], [-0.66, 8.63, 9.43], [-1.51, 6.06, 9.43], [-3.76, 5.29, 10.61], [-2.74, 7.86, 10.61], [-0.26, 7.1, 10.64], [6.74, 4.53, 10.64], [-1.49, 6.07, 11.85], [-0.67, 8.64, 11.85], [5.82, 4.21, 12.66], [-3.66, 6.78, 12.66], [8.09, 5.0, 13.89], [-1.6, 7.57, 13.89], [4.59, 3.17, 13.89], [-2.43, 5.74, 13.89], [-3.66, 6.77, 15.12], [5.82, 4.2, 15.12], [-0.68, 8.69, 15.95], [-1.5, 6.06, 15.91], [-3.76, 5.31, 17.22], [-2.75, 7.82, 17.18], [-0.28, 7.12, 17.1], [6.71, 4.55, 17.27], [-1.51, 6.02, 18.32], [-0.61, 8.7, 18.39], [5.79, 4.16, 19.1], [-3.65, 6.68, 19.46], [3.77, 4.98, 7.39], [2.72, 2.41, 7.39], [0.17, 3.19, 7.54], [-6.66, 5.76, 7.54], [0.64, 1.61, 8.49], [1.52, 4.18, 8.49], [3.67, 3.49, 9.43], [-5.84, 6.06, 9.43], [-8.08, 5.29, 10.61], [1.59, 2.72, 10.61], [-4.58, 7.1, 10.64], [2.41, 4.53, 10.64], [-5.82, 6.07, 11.85], [3.66, 3.5, 11.85], [1.49, 4.21, 12.66], [0.67, 1.64, 12.66], [3.76, 5.0, 13.89], [2.73, 2.43, 13.89], [0.27, 3.17, 13.89], [-6.76, 5.74, 13.89], [0.66, 1.64, 15.13], [1.52, 4.21, 15.12], [3.66, 3.48, 15.92], [-5.82, 6.11, 15.94], [-7.97, 5.35, 17.27], [1.6, 2.72, 17.2], [-4.62, 7.07, 17.17], [2.49, 4.57, 17.17], [-5.84, 5.94, 18.56], [3.69, 3.43, 18.35], [1.56, 4.37, 19.11], [0.92, 2.08, 19.64], [-4.89, 4.98, 7.39], [2.72, 7.55, 7.39], [0.17, 8.33, 7.54], [1.99, 5.76, 7.54], [0.64, 6.75, 8.49], [1.52, 9.32, 8.49], [-4.99, 3.49, 9.43], [2.82, 6.06, 9.43], [0.57, 5.29, 10.61], [1.59, 7.86, 10.61], [4.07, 7.1, 10.64], [-6.24, 4.53, 10.64], [2.83, 6.07, 11.85], [-5.0, 3.5, 11.85], [1.49, 9.35, 12.66], [0.67, 6.78, 12.66], [-4.89, 5.0, 13.89], [2.73, 7.57, 13.89], [0.27, 8.31, 13.89], [1.9, 5.74, 13.89], [0.65, 6.81, 15.12], [1.49, 9.38, 15.13], [-4.99, 3.48, 15.87], [2.82, 6.11, 15.89], [0.61, 5.35, 17.11], [1.54, 7.97, 17.18], [4.15, 7.1, 17.06], [-6.15, 4.56, 17.05], [2.81, 6.22, 18.3], [-4.99, 3.5, 18.27], [2.19, 8.47, 20.15], [0.54, 6.77, 19.13], [-0.56, 4.98, 7.39], [-1.61, 2.41, 7.39], [-4.16, 3.19, 7.54], [6.32, 5.76, 7.54], [4.97, 6.75, 8.49], [-2.81, 4.18, 8.49], [-0.66, 3.49, 9.43], [-1.51, 0.92, 9.43], [4.9, 5.29, 10.61], [-2.74, 2.72, 10.61], [-0.26, 1.96, 10.64], [-1.91, 4.53, 10.64], [-1.49, 0.93, 11.85], [-0.67, 3.5, 11.85], [-2.83, 4.21, 12.66], [5.0, 6.78, 12.66], [-0.56, 5.0, 13.89], [-1.6, 2.43, 13.89], [-4.06, 3.17, 13.89], [6.23, 5.74, 13.89], [5.02, 6.77, 15.11], [-2.84, 4.21, 15.13], [-0.65, 3.52, 15.86], [7.19, 5.99, 16.0], [4.85, 5.26, 17.13], [-2.63, 2.64, 17.13], [-0.27, 1.97, 17.08], [-1.93, 4.48, 17.11], [-1.28, 0.95, 18.65], [-0.54, 3.52, 18.24], [-2.68, 4.0, 19.12], [4.99, 6.79, 19.07], [-2.11, 4.99, 31.01], [-0.47, 3.5, 30.26], [-0.08, 5.67, 28.96], [-0.49, 3.47, 27.52], [-2.12, 4.97, 26.6], [-0.45, 3.5, 25.12], [-2.05, 4.98, 24.2], [-0.24, 5.64, 22.64], [-2.49, 4.87, 21.5], [-0.75, 3.48, 20.43], [-5.82, 5.73, 31.01], [-4.18, 4.23, 30.26], [-3.79, 6.4, 28.96], [-4.2, 4.21, 27.52], [-5.83, 5.7, 26.6], [-4.17, 4.22, 25.1], [-5.79, 5.7, 24.13], [-3.84, 6.43, 22.83], [-6.45, 5.66, 21.39], [-4.55, 4.63, 20.18], [4.08, 7.2, 31.01], [5.71, 5.7, 30.26], [-2.56, 2.73, 28.96], [5.69, 5.67, 27.52], [4.06, 7.17, 26.6], [5.67, 5.7, 25.12], [4.05, 7.19, 24.2], [-2.48, 2.71, 22.66], [4.11, 7.14, 21.49], [5.83, 5.62, 20.72], [-0.87, 1.32, 31.01], [-7.89, 4.97, 30.26], [1.15, 1.99, 28.96], [-7.91, 4.94, 27.52], [-0.89, 1.29, 26.6], [-7.9, 4.99, 25.1], [-0.92, 1.35, 24.21], [1.16, 2.06, 23.01], [-0.71, 1.16, 21.49], [-8.02, 4.97, 19.6], [0.37, 7.93, 31.01], [2.0, 6.44, 30.26], [2.39, 8.6, 28.96], [1.98, 6.41, 27.52], [0.35, 7.9, 26.6], [1.98, 6.44, 25.12], [0.38, 7.95, 24.2], [2.34, 8.63, 22.62], [0.16, 7.69, 21.52], [2.16, 6.16, 20.47], [1.6, 4.26, 31.01], [3.24, 2.77, 30.26], [3.63, 4.93, 28.96], [3.22, 2.74, 27.52], [1.59, 4.23, 26.6], [3.26, 2.72, 25.1], [1.66, 4.26, 24.24], [3.61, 4.97, 22.66], [1.39, 4.14, 21.59], [3.04, 2.67, 20.32], [5.31, 3.52, 31.01], [-1.71, 7.17, 30.26], [-1.32, 9.34, 28.96], [-1.73, 7.14, 27.52], [5.29, 3.5, 26.6], [-1.7, 7.17, 25.1], [5.34, 3.53, 24.19], [-1.32, 9.3, 22.69], [5.11, 3.34, 21.49], [-1.67, 7.52, 20.03]], "relaxed_positions_A": [[8.09, 4.98, 7.39], [-1.61, 7.55, 7.39], [4.49, 3.19, 7.54], [-2.33, 5.76, 7.54], [-3.69, 6.75, 8.49], [5.84, 4.18, 8.49], [-0.66, 8.63, 9.43], [-1.51, 6.06, 9.43], [-3.76, 5.29, 10.61], [-2.74, 7.86, 10.61], [-0.26, 7.1, 10.64], [6.74, 4.53, 10.64], [-1.49, 6.07, 11.85], [-0.67, 8.64, 11.85], [5.82, 4.21, 12.66], [-3.66, 6.78, 12.66], [8.09, 5.0, 13.89], [-1.6, 7.57, 13.89], [4.59, 3.17, 13.89], [-2.43, 5.74, 13.89], [-3.66, 6.77, 15.12], [5.82, 4.21, 15.13], [-0.68, 8.67, 15.94], [-1.5, 6.05, 15.9], [-3.78, 5.3, 17.22], [-2.74, 7.81, 17.15], [-0.27, 7.1, 17.1], [6.74, 4.55, 17.26], [-1.52, 6.02, 18.31], [-0.62, 8.66, 18.39], [5.79, 4.12, 19.11], [-3.68, 6.71, 19.4], [3.77, 4.98, 7.39], [2.72, 2.41, 7.39], [0.17, 3.19, 7.54], [-6.66, 5.76, 7.54], [0.64, 1.61, 8.49], [1.52, 4.18, 8.49], [3.67, 3.49, 9.43], [-5.84, 6.06, 9.43], [-8.08, 5.29, 10.61], [1.59, 2.72, 10.61], [-4.58, 7.1, 10.64], [2.41, 4.53, 10.64], [-5.82, 6.07, 11.85], [3.66, 3.5, 11.85], [1.49, 4.21, 12.66], [0.67, 1.64, 12.66], [3.76, 5.0, 13.89], [2.73, 2.43, 13.89], [0.27, 3.17, 13.89], [-6.76, 5.74, 13.89], [0.68, 1.64, 15.14], [1.52, 4.21, 15.12], [3.66, 3.47, 15.94], [-5.82, 6.1, 15.96], [-8.0, 5.32, 17.29], [1.6, 2.7, 17.23], [-4.63, 7.07, 17.22], [2.47, 4.57, 17.19], [-5.87, 5.91, 18.59], [3.68, 3.46, 18.37], [1.54, 4.36, 19.13], [0.87, 2.04, 19.64], [-4.89, 4.98, 7.39], [2.72, 7.55, 7.39], [0.17, 8.33, 7.54], [1.99, 5.76, 7.54], [0.64, 6.75, 8.49], [1.52, 9.32, 8.49], [-4.99, 3.49, 9.43], [2.82, 6.06, 9.43], [0.57, 5.29, 10.61], [1.59, 7.86, 10.61], [4.07, 7.1, 10.64], [-6.24, 4.53, 10.64], [2.83, 6.07, 11.85], [-5.0, 3.5, 11.85], [1.49, 9.35, 12.66], [0.67, 6.78, 12.66], [-4.89, 5.0, 13.89], [2.73, 7.57, 13.89], [0.27, 8.31, 13.89], [1.9, 5.74, 13.89], [0.67, 6.81, 15.12], [1.49, 9.38, 15.13], [-4.99, 3.48, 15.89], [2.83, 6.08, 15.91], [0.6, 5.32, 17.12], [1.57, 7.92, 17.18], [4.14, 7.1, 17.08], [-6.17, 4.55, 17.07], [2.83, 6.2, 18.34], [-5.0, 3.5, 18.3], [2.23, 8.42, 20.21], [0.54, 6.76, 19.14], [-0.56, 4.98, 7.39], [-1.61, 2.41, 7.39], [-4.16, 3.19, 7.54], [6.32, 5.76, 7.54], [4.97, 6.75, 8.49], [-2.81, 4.18, 8.49], [-0.66, 3.49, 9.43], [-1.51, 0.92, 9.43], [4.9, 5.29, 10.61], [-2.74, 2.72, 10.61], [-0.26, 1.96, 10.64], [-1.91, 4.53, 10.64], [-1.49, 0.93, 11.85], [-0.67, 3.5, 11.85], [-2.83, 4.21, 12.66], [5.0, 6.78, 12.66], [-0.56, 5.0, 13.89], [-1.6, 2.43, 13.89], [-4.06, 3.17, 13.89], [6.23, 5.74, 13.89], [5.02, 6.77, 15.12], [-2.84, 4.22, 15.13], [-0.65, 3.5, 15.88], [7.19, 6.0, 15.99], [4.87, 5.26, 17.15], [-2.64, 2.63, 17.15], [-0.27, 1.95, 17.12], [-1.94, 4.48, 17.1], [-1.32, 0.91, 18.66], [-0.55, 3.51, 18.27], [-2.7, 4.03, 19.12], [4.99, 6.83, 19.1], [-2.15, 5.08, 31.04], [-0.51, 3.59, 30.3], [-0.12, 5.75, 28.99], [-0.53, 3.56, 27.56], [-2.16, 5.05, 26.64], [-0.47, 3.63, 25.15], [-2.02, 5.16, 24.23], [-0.29, 5.53, 22.53], [-2.51, 4.76, 21.56], [-0.77, 3.42, 20.46], [-5.86, 5.82, 31.04], [-4.22, 4.32, 30.3], [-3.83, 6.49, 28.99], [-4.24, 4.29, 27.56], [-5.87, 5.79, 26.64], [-4.15, 4.36, 25.13], [-5.8, 5.84, 24.19], [-3.83, 6.4, 22.87], [-6.48, 5.6, 21.44], [-4.56, 4.66, 20.2], [4.04, 7.28, 31.04], [5.67, 5.79, 30.3], [-2.6, 2.82, 28.99], [5.65, 5.76, 27.56], [4.02, 7.26, 26.64], [5.63, 5.82, 25.13], [4.02, 7.37, 24.24], [-2.49, 2.62, 22.61], [4.08, 7.0, 21.57], [5.82, 5.57, 20.71], [-0.91, 1.41, 31.04], [-7.93, 5.06, 30.3], [1.11, 2.08, 28.99], [-7.95, 5.03, 27.56], [-0.93, 1.38, 26.64], [-7.93, 5.12, 25.12], [-0.96, 1.51, 24.22], [1.14, 2.05, 23.04], [-0.72, 1.03, 21.5], [-8.04, 4.91, 19.64], [0.33, 8.02, 31.04], [1.96, 6.53, 30.3], [2.35, 8.69, 28.99], [1.94, 6.5, 27.56], [0.31, 7.99, 26.64], [1.97, 6.54, 25.13], [0.41, 8.1, 24.24], [2.32, 8.58, 22.63], [0.15, 7.61, 21.57], [2.13, 6.09, 20.51], [1.56, 4.35, 31.04], [3.2, 2.86, 30.3], [3.58, 5.02, 28.99], [3.18, 2.83, 27.56], [1.54, 4.32, 26.64], [3.26, 2.85, 25.13], [1.65, 4.36, 24.25], [3.6, 4.89, 22.7], [1.42, 4.01, 21.61], [3.03, 2.61, 20.3], [5.27, 3.61, 31.04], [-1.75, 7.26, 30.3], [-1.36, 9.43, 28.99], [-1.77, 7.23, 27.56], [5.25, 3.59, 26.64], [-1.69, 7.32, 25.12], [5.33, 3.66, 24.19], [-1.32, 9.24, 22.71], [5.13, 3.24, 21.5], [-1.65, 7.48, 20.04]], "largest_force_eV_per_A": 0.036}, "notes_on_the_results": {"warnings": ["The joined cell has rearranged, moving an atom of Ni in Ni₃B by 1.6 Å, and another search could end elsewhere.", "The crystals have begun to react or mix, and the values include that. These atoms have lost at least half of their shortest bonds to their own crystal, and are bonded to the other: 1 Ni of Ni₃B (from Ni to Si)."]}, "run_times": ["structure search with the learned potential PET-MAD and D3 (198 atoms): 940 s on 16 vCPUs (AMD EPYC).", "r²SCAN+rVV10 relaxation of a slab in our DFT code, 7 runs (70 to 198 atoms): 61 to 819 s each on 16 vCPUs (AMD EPYC, Intel Xeon).", "r²SCAN+rVV10 single point of a slab in our DFT code, 7 runs (70 to 198 atoms): 56 to 1,351 s each on 16 vCPUs (AMD EPYC, Intel Xeon)."]}